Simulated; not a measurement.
{"formula": "Ni15SnSb4", "space_group": "P4/mmm", "property": "Bader charges", "method": {"name": "r²SCAN, with Bader's analysis of the density", "program": "our DFT code", "known_error": "In our tests on over 100 crystals, our DFT code's and VASP's mean charges of an element differed by 0.01 e in the median, and by about 0.3 e at most, in perchlorates, where our DFT code's match a calculation with all the electrons."}, "notes": ["Sites are numbered by element in the order of the structure's list, and are given only where an element's atoms differ by 0.05 e or more.", "A Bader charge is not an oxidation state: in a salt it's usually smaller, and in an alloy it also counts how the atoms share the space.", "Our own script averages the atoms' charges, and gives any maximum of the density on a bond between two like atoms of a non-metal or metalloid to those atoms.", "Electrons between the atoms, as in an electride, count as an atom's unless the density has a maximum there.", "The values leave out spin–orbit coupling."], "values": {"mean_charges_e": {"Ni": -0.12, "Sn": 0.56, "Sb": 0.31}, "charges_of_unlike_sites_e": {"Ni1": -0.18, "Ni2": -0.1, "Ni3": -0.11, "Ni4": -0.1, "Ni5": -0.15, "Ni6": -0.1}, "mean_basin_volumes_Å3": {"Ni": 11.4, "Sn": 14.9, "Sb": 16.2}}, "structure": {"cell": {"a": 3.69, "c": 18.459}, "sites": [["Ni", "1a", 0, 0, 0], ["Ni", "2e", 0, 0.5, 0.5], ["Ni", "2g", 0, 0, 0.2007], ["Ni", "2g", 0, 0, 0.3999], ["Ni", "4i", 0, 0.5, 0.1007], ["Ni", "4i", 0, 0.5, 0.3], ["Sn", "1c", 0.5, 0.5, 0], ["Sb", "2h", 0.5, 0.5, 0.1995], ["Sb", "2h", 0.5, 0.5, 0.4]], "relaxed_in": "r²SCAN", "starting_structure": "a calculated one from the Alexandria database"}, "ground_state": {"method": "r²SCAN", "program": "our DFT code", "energy_above_hull_meV_per_atom": 29, "magnetic_order": "none"}, "run_times": {"this_property": ["Our DFT code, r²SCAN single point with Bader charges (20 atoms, 900 k-points): 84 s on 16 vCPUs (Intel Xeon)."]}}